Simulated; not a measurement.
{"formula": "RbAgThS3", "space_group": "Cmcm", "property": "relaxed structure and formation energy", "method": {"name": "r²SCAN+rVV10", "program": "our DFT code"}, "notes": ["A learned potential took the relaxation's first steps, and DFT finished it. No distortion of lower symmetry was looked for, except any that an order of spins or orbitals brings, so the crystal may be unstable against one.", "The values with spin–orbit coupling rest on a further run, with no atom moved. All the others leave it out. In our tests on ThN and ThTe, the coupling raised the formation energy by 0.01 eV per atom in our DFT code, but by 0.06 and 0.03 in VASP.", "The hull is built from a list of measured and predicted phases of these elements, in the same method. Most of those were relaxed by a learned potential and then loosely by DFT, which in a few left the potential's cell as it was.", "In our tests the cohesive energies of 22 transition metals missed by 0.4 eV per atom on average, and a compound carries its elements' errors in proportion.", "In our tests the cohesive energies of Th to Cm missed by up to 1 eV per atom.", "A label such as S1 counts that element's sites, in the structure's order.", "The formation energy is relative to bcc Rb, fcc Ag, fcc Th and orthorhombic S₈.", "Our list of phases has no other structure of this formula, so none was compared.", "Thorium has no stable isotope, so this crystal is radioactive.", "r²SCAN+rVV10 puts Cu's and Ag's filled d levels too high, so such a compound's gap is typically 0.6 to 1.1 eV too narrow, and can close."], "values": {"formation_energy_eV_per_atom": -1.636, "energy_above_hull_meV_per_atom": 0, "cohesive_energy_eV_per_atom": 4.9, "band_gap_eV": 2.84, "gap_is_direct": false, "least_direct_gap_eV": 2.87, "density_g_per_cm3": 5.39, "volume_Å3_per_atom": 26.78, "magnetic_order": "none", "formation_energy_with_spin_orbit_eV_per_atom": -1.634, "band_gap_with_spin_orbit_eV": 2.83, "least_direct_gap_with_spin_orbit_eV": 2.85, "dimensions_of_bonding": 3, "is_polar": false, "nearest_neighbours_Å": {"Ag–S": 2.5, "Th–S": 2.81, "Rb–S": 3.32}, "neighbours": {"Rb": "8 S (2 at 3.32 and 6 at 3.57 Å)", "Ag": "4 S (2 at 2.50 and 2 at 2.58 Å) and 4 Th at 3.46 Å [AgS₄ tetrahedron, angles 106 to 123°]", "Th": "6 S (4 at 2.81 and 2 at 2.82 Å) and 4 Ag at 3.46 Å [ThS₆ octahedron, angles 83 to 97°]", "S1": "2 Ag at 2.58 Å, 2 Th at 2.82 Å and 2 Rb at 3.32 Å", "S2": "1 Ag at 2.50 Å, 2 Th at 2.81 Å and 3 Rb at 3.57 Å"}, "shortest_distances_of_other_pairs_Å": {"Rb–Ag": 3.73}, "lowest_mixture_of_other_formulas": [{"formula": "Rb2Ag2ThS4", "space_group": "C2/m", "share_of_atoms": 0.75, "formation_energy_eV_per_atom": -1.38, "structure_is_from": "Alexandria"}, {"formula": "ThS2", "space_group": "Pnma", "share_of_atoms": 0.25, "formation_energy_eV_per_atom": -2.329, "structure_is_from": "the Materials Project"}], "energy_above_that_mixture_meV_per_atom": -18}, "structure": {"cell": {"a": 4.197, "b": 14.301, "c": 10.709}, "sites": [["Rb", "4c", 0, 0.2583, 0.25], ["Ag", "4c", 0, 0.5424, 0.25], ["Th", "4a", 0, 0, 0], ["S", "4c", 0, 0.9378, 0.25], ["S", "8f", 0, 0.3737, 0.5452]], "relaxed_in": "r²SCAN+rVV10", "before_relaxation": {"source": "a calculated one from the Open Quantum Materials Database", "space_group": "Cmcm", "cell": {"a": 4.223, "b": 14.718, "c": 10.767}, "sites": [["Rb", "4c", 0, 0.2572, 0.25], ["Ag", "4c", 0, 0.5401, 0.25], ["Th", "4a", 0, 0, 0], ["S", "4c", 0, 0.9379, 0.25], ["S", "8f", 0, 0.3777, 0.545]]}}, "notes_on_the_results": {"notes": ["Through its 4 S, Ag shares edges with 4 Th, and corners with 2 Ag (Ag–S–Ag 109°). Through its 6 S, Th shares edges with 4 Ag and 2 Th, and corners with 2 Th (Th–S–Th 143°). That count leaves out Rb.", "The relaxed crystal is itself among the listed phases, one built by analogy with a form of RbAgUS₃.", "No moments survive from a start with parallel spins.", "The band gap is indirect, from Γ to the zone-boundary point k = (0, 1, 0). The least direct gap lies at the zone-boundary point k = (0, 1, 0). Here k is in the reciprocal axes of the conventional cell."], "on_the_method": {"known_error": "On compounds with a large volume per atom in our tests, it missed measured formation enthalpies by 0.06 eV per atom and volumes by 1.7% on average. Its competing phases and elements may have used any of our builds. Put on one zero, their energies agreed within 0.13 meV per atom in nine of ten, but about one magnetic run in fifty ended in another state."}}, "run_times": {"relaxation_and_ground_state": ["The learned potential PET-MAD, first guess at the structure, which DFT may not use (12 atoms): 10 s on 4 vCPUs (Intel Xeon).", "Our DFT code, r²SCAN+rVV10 single point, 3 runs (12 atoms): from 8 s (24 k-points) to 20 s (144 k-points) on 4 vCPUs, summing to 42 s.", "Our DFT code, r²SCAN+rVV10 relaxation (12 atoms, 48 k-points, 6 steps): 12 s on 16 vCPUs (Intel Xeon).", "Our DFT code, r²SCAN+rVV10 single point with band energies (12 atoms, 48 k-points, bands at 52 k-points): 4 s on 16 vCPUs (AMD EPYC).", "Our DFT code, r²SCAN+rVV10 single point with band energies (12 atoms, 48 k-points, bands at 8 k-points): 14 s on 4 vCPUs (Intel Xeon).", "Our DFT code, r²SCAN+rVV10+SOC single point with band energies (12 atoms, 24 k-points, bands at 8 k-points): 5 s on 16 vCPUs (AMD EPYC).", "Together these used 10 vCPU-minutes."]}}